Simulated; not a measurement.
{"formula": "Ca3Pt2Zn9", "space_group": "Immm", "property": "Bader charges", "method": {"name": "r²SCAN, with Bader's analysis of the density", "program": "our DFT code", "known_error": "In our tests on over 100 crystals, our DFT code's and VASP's mean charges of an element differed by 0.01 e in the median, and by about 0.3 e at most, in perchlorates, where our DFT code's match a calculation with all the electrons."}, "notes": ["Sites are numbered by element in the order of the structure's list, and are given only where an element's atoms differ by 0.05 e or more.", "A Bader charge is not an oxidation state: in a salt it's usually smaller, and in an alloy it also counts how the atoms share the space.", "Our own script averages the atoms' charges, and gives any maximum of the density on a bond between two like atoms of a non-metal or metalloid to those atoms.", "Electrons between the atoms, as in an electride, count as an atom's unless the density has a maximum there.", "The values leave out spin–orbit coupling."], "values": {"mean_charges_e": {"Ca": 1.38, "Pt": -1.27, "Zn": -0.18}, "charges_of_unlike_sites_e": {"Ca1": 1.42, "Ca2": 1.37, "Zn1": 0.07, "Zn2": -0.15, "Zn3": -0.26}, "mean_basin_volumes_Å3": {"Ca": 13.5, "Pt": 24.9, "Zn": 17.8}}, "structure": {"cell": {"a": 4.279, "b": 9.026, "c": 12.964}, "sites": [["Ca", "2a", 0, 0, 0], ["Ca", "4i", 0, 0, 0.3108], ["Pt", "4h", 0, 0.2076, 0.5], ["Zn", "2d", 0.5, 0, 0.5], ["Zn", "8l", 0, 0.28, 0.1229], ["Zn", "8l", 0, 0.3548, 0.3266]], "relaxed_in": "r²SCAN", "starting_structure": "a calculated one from the Alexandria database"}, "ground_state": {"method": "r²SCAN", "program": "our DFT code", "energy_above_hull_meV_per_atom": 39, "magnetic_order": "none"}, "run_times": {"this_property": ["Our DFT code, r²SCAN single point with Bader charges (14 atoms, 400 k-points): 22 s on 16 vCPUs (AMD EPYC)."]}}